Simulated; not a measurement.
{"material": "amorphous Ni₇₈B₂₂", "nominal_atomic_percent": {"B": 22.0, "Ni": 78.0}, "how_its_cells_were_made": "The learned potential PET-MAD-S 1.6 cooled 6 melts of about 100 atoms (starting temperature 2400 to 2600 K) at 66 to 72 K/ps, with its pressure corrected to DFT's, to 45% of their starting temperature, and then to 300 K in a few ps. VASP, in r²SCAN at one k-point, with collinear spin from a ferromagnetic start, then relaxed each glass's atoms and volume at 0 K. So fast a quench leaves more disorder than a real glass has, and the composition may really crystallise or unmix.", "cell": "Number 6 of 6. One cell's values scatter about the glass's.", "atoms_in_the_cell": {"B": 22, "Ni": 78}, "structure": {"method": "A learned potential's quench, relaxed in r²SCAN by VASP.", "cubic_cell_side_angstrom": 9.833, "positions_angstrom": {"B": [[7.76, 8.77, 6.36], [8.7, 1.32, 1.97], [1.32, 8.49, 7.58], [4.74, 9.83, 8.61], [9.26, 4.7, 6.58], [3.53, 0.66, 1.64], [6.32, 2.25, 3.04], [2.26, 7.33, 4.17], [7.69, 4.29, 1.32], [2.27, 2.53, 5.19], [2.23, 7.58, 0.48], [6.27, 1.88, 6.58], [2.66, 5.73, 6.72], [9.74, 0.31, 5.19], [4.68, 4.91, 0.55], [4.96, 4.92, 4.51], [5.41, 8.91, 3.91], [2.28, 4.98, 2.55], [8.87, 7.76, 2.82], [6.22, 5.97, 7.22], [2.56, 4.56, 8.1], [0.77, 1.57, 9.08]], "Ni": [[2.46, 1.45, 3.23], [7.88, 4.66, 7.97], [0.61, 6.25, 5.92], [7.96, 7.8, 0.89], [1.51, 3.39, 9.34], [0.64, 4.65, 1.4], [2.96, 9.66, 7.61], [4.57, 7.08, 3.95], [7.16, 2.25, 1.18], [8.53, 6.84, 4.59], [2.23, 2.16, 7.3], [6.73, 4.24, 3.19], [4.44, 8.99, 5.8], [3.71, 3.88, 6.36], [5.1, 1.14, 0.45], [0.79, 6.06, 3.47], [6.16, 8.94, 9.77], [2.72, 3.27, 1.63], [0.22, 1.05, 3.42], [4.8, 8.73, 2.02], [0.5, 5.19, 8.26], [7.11, 2.08, 8.42], [6.21, 9.79, 7.32], [0.23, 2.24, 5.46], [6.25, 0.52, 4.99], [4.54, 6.96, 0.46], [0.48, 0.5, 7.48], [4.3, 5.23, 2.51], [3.72, 3.37, 3.9], [2.47, 7.05, 8.38], [8.24, 0.87, 6.46], [8.63, 5.68, 0.11], [1.1, 9.28, 9.5], [8.92, 3.32, 0.01], [6.75, 5.29, 5.4], [3.9, 3.42, 9.26], [8.5, 5.78, 2.47], [0.48, 7.12, 1.24], [6.78, 7.59, 3.0], [4.82, 7.88, 7.94], [6.68, 6.7, 8.96], [6.97, 0.14, 2.31], [8.98, 3.26, 2.51], [1.85, 0.34, 5.47], [9.42, 9.36, 1.76], [2.75, 7.01, 2.3], [2.73, 1.35, 9.7], [6.38, 5.85, 1.38], [4.64, 1.76, 7.81], [9.72, 8.45, 6.2], [9.59, 2.81, 7.71], [4.58, 6.23, 6.11], [8.13, 6.77, 6.97], [0.0, 7.41, 8.65], [0.7, 8.49, 3.86], [6.32, 4.04, 9.63], [3.2, 9.06, 3.84], [5.84, 3.85, 7.24], [1.39, 4.13, 6.26], [4.8, 1.06, 3.16], [2.51, 7.7, 6.07], [8.79, 0.87, 9.66], [3.54, 9.01, 0.06], [2.8, 5.47, 4.63], [2.65, 5.44, 0.36], [7.93, 1.91, 4.09], [6.4, 7.76, 5.48], [5.79, 2.95, 4.92], [7.85, 3.18, 6.13], [8.23, 9.2, 4.3], [1.96, 9.3, 1.84], [1.3, 3.57, 3.65], [4.45, 5.5, 8.36], [0.76, 1.84, 1.25], [5.05, 3.13, 1.72], [3.95, 1.49, 5.52], [8.12, 8.86, 8.34], [9.07, 4.51, 4.61]]}}, "density": {"method": "The volume that VASP's r²SCAN gave after the learned potential's quench.", "known_error": "Against 31 measured amorphous metals it was 3% high on average, and its root-mean-square error in a change was 9%.", "g_per_cm3": 8.41}}